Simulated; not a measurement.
{"formula": "Y6AgAu5", "space_group": "Cmmm", "property": "Mössbauer parameters", "of": {"nucleus": "197Au"}, "method": {"name": "r²SCAN", "program": "dft", "known_error": "Those of linear gold(I) were 11 to 38% too small, and those of square-planar gold(III) up to 1.9 mm/s off, most of all where the measured one is near zero."}, "notes": ["Spin–orbit coupling is left out, which can move the gradients at and beside Au. In our tests it moved some heavy elements' by next to nothing, and Bi's in Bi₂Se₃ by over half.", "The line was fitted to shifts from −1.47 to +2.45 mm/s, so one outside that range may be further off."], "caution": "Some of these results are doubtful; see the notes after them.", "structure": {"cell": {"a": 5.065, "b": 15.259, "c": 7.185}, "sites": [["Y", "4k", 0, 0, 0.2547], ["Y", "8n", 0, 0.3318, 0.2501], ["Ag", "2b", 0.5, 0, 0], ["Au", "2c", 0.5, 0, 0.5], ["Au", "4i", 0, 0.1586, 0], ["Au", "4j", 0, 0.1685, 0.5]], "relaxed_in": "r²SCAN", "starting_structure": "a calculated one from the Alexandria database"}, "values": {"sites": {"Au1": {"isomer_shift_mm_per_s": null, "quadrupole_splitting_mm_per_s": -0.65, "Vzz_1e21_V_per_m2": -6.04, "asymmetry": 0.33, "Vzz_axis": "along c"}, "Au2": {"isomer_shift_mm_per_s": null, "quadrupole_splitting_mm_per_s": -0.31, "Vzz_1e21_V_per_m2": -2.71, "asymmetry": 0.66, "Vzz_axis": "along a"}, "Au3": {"isomer_shift_mm_per_s": null, "quadrupole_splitting_mm_per_s": null}}}, "ground_state": {"method": "r²SCAN", "program": "dft", "energy_above_hull_meV_per_atom": 28, "magnetic_order": "none"}, "notes_on_the_results": {"notes": ["The parameters are for atoms at rest. Velocities are for the γ ray of 77.3 keV. The splitting has the sign of eQVzz, for the ground level's tabulated quadrupole moment Q of +547 mb (Stone, IAEA, INDC(NDS)-0833, 2021). A site's number counts its element's sites in the structure's order.", "At Au1 the isomer shift comes out as +5.89 mm/s.", "At Au1, a coarser mesh of k-points changes the quadrupole splitting by 0.05 mm/s.", "At Au2 the isomer shift comes out as +5.97 mm/s.", "At Au2, a coarser mesh of k-points changes the quadrupole splitting by 0.03 mm/s.", "At Au3 the isomer shift comes out as +6.11 mm/s.", "At Au3 the calculation gives a quadrupole splitting of −0.02 mm/s, from Vzz = −0.136 along b and η = 0.53 (a coarser mesh of k-points changes it by 0.03 mm/s), with Vzz in 10²¹ V/m². The mesh changes the quadrupole splitting by more than its size, so it isn't given as a value.", "By Löwdin's projections in the DFT code, Au1's d orbitals hold 9.60 electrons, and dxy + dx²−y² − (dxz + dyz)/2 − dz² is 0.00, with z along the axis of Vzz; Au2's d orbitals hold 9.59 electrons, and dxy + dx²−y² − (dxz + dyz)/2 − dz² is 0.00, with z along the axis of Vzz; Au3's d orbitals hold 9.60 electrons, and dxy + dx²−y² − (dxz + dyz)/2 − dz² is 0.00, with z along the axis of Vzz. These counts move charge from anions to cations, so they compare only between sites with like neighbours, and to about 0.03 electron. A positive imbalance makes Vzz more positive, but uneven p orbitals, which aren't counted, often outweigh it.", "The isomer shift is against a source in Pt, from the density at the nucleus by a straight line that is fitted to the measured shifts of 12 sites. It misses those by nearly a fifth of their range, so the shift isn't given as a value."]}, "run_times": {"this_property": ["r²SCAN single point with electric field gradients (12 atoms, 648 k-points): 2.7 min on 4 vCPUs (Intel Xeon).", "r²SCAN single point with electric field gradients on a coarser k-mesh as a check (12 atoms, 320 k-points): 92 s on 4 vCPUs (Intel Xeon).", "r²SCAN single point (12 atoms, 320 k-points): 15 s on 16 vCPUs (AMD EPYC).", "Together these used 21 vCPU-minutes."]}}